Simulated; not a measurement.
{"formula": "YFeNi2", "space_group": "R-3m", "property": "relaxed structure and formation energy", "method": {"name": "r²SCAN", "program": "dft", "known_error": "On magnetic metals in our tests, it missed measured formation enthalpies by 0.08 eV per atom and volumes by 2% on average. Its competing phases and elements may have used any of our builds. Put on one zero, their energies agreed within 0.13 meV per atom in nine of ten, but about one magnetic run in fifty ended in another state."}, "notes": ["A learned potential took the relaxation's first steps, and DFT finished it. No distortion of lower symmetry was looked for, except any that an order of spins or orbitals brings, so the crystal may be unstable against one.", "The hull is built from a list of measured and predicted phases of these elements, in the same method. Most of those were relaxed by a learned potential and then loosely by DFT, which in a few left the potential's cell as it was.", "In our tests the cohesive energies of 22 transition metals missed by 0.4 eV per atom on average, and a compound carries its elements' errors in proportion.", "The states at the Fermi level are averaged over about 0.1 eV.", "A label such as Y1 counts that element's sites, in the structure's order.", "Our list of phases has no other structure of this formula, so none was compared.", "r²SCAN puts the magnetic metals Cr, Fe and Co too low in energy beside many of their compounds, so one that has been made can seem unstable, most of all where that element is among its competing phases. In our tests, the formation energies of CoSb, Co₂P, Zr₂Co, HfCo₂, FeGe, FeSi and Cr₃Si lay about 0.1 to 0.2 eV per atom above measured ones, but those of Pt's alloys with Cr or Fe (CrPt₃, FePt, FePt₃ and Fe₃Pt) lay about as far below.", "r²SCAN can give a metal moments that are too large, or that the real one lacks, and can choose the wrong order."], "structure": {"cell": {"a": 5.089, "c": 23.781}, "sites": [["Y", "3a", 0, 0, 0], ["Y", "6c", 0, 0, 0.1386], ["Fe", "3b", 0, 0, 0.5], ["Fe", "6c", 0, 0, 0.3326], ["Ni", "18h", 0.1664, 0.8336, 0.4153]], "relaxed_in": "r²SCAN", "before_relaxation": {"source": "a calculated one from the Open Quantum Materials Database", "space_group": "R-3m", "cell": {"a": 5.054, "c": 24.064}, "sites": [["Y", "3a", 0, 0, 0], ["Y", "6c", 0, 0, 0.139], ["Fe", "3b", 0, 0, 0.5], ["Fe", "6c", 0, 0, 0.3331], ["Ni", "18h", 0.1666, 0.8334, 0.4156]]}}, "values": {"formation_energy_eV_per_atom": -0.26, "energy_above_hull_meV_per_atom": 20, "cohesive_energy_eV_per_atom": 4.78, "band_gap_eV": 0.0, "states_at_fermi_level_per_eV_per_atom": 0.48, "unenhanced_sommerfeld_coefficient_mJ_per_K2_per_mol_of_atoms": 1.13, "density_g_per_cm3": 7.35, "volume_Å3_per_atom": 14.81, "magnetic_order": "ferromagnetic", "kind_of_order_is_decided_in_this_method": true, "net_moment_μB_per_formula_unit": 3.28, "dimensions_of_bonding": 3, "is_polar": false, "nearest_neighbours_Å": {"Fe–Ni": 2.43, "Y–Ni": 2.88, "Y–Fe": 2.94}, "neighbours": {"Y1": "6 Fe at 2.94 Å, 12 Ni at 3.20 Å and 2 Y at 3.30 Å", "Y2": "9 Ni (6 at 2.88 and 3 at 3.06 Å), 3 Fe at 3.01 Å and 4 Y (3 at 3.23 and 1 at 3.30 Å)", "Fe1": "6 Ni at 2.49 Å and 6 Y at 3.01 Å [icosahedron]", "Fe2": "6 Ni (3 at 2.43 and 3 at 2.45 Å), 3 Y at 2.94 Å and 3 Fe at 2.94 Å", "Ni": "3 Fe (1 at 2.43, 1 at 2.45 and 1 at 2.49 Å), 4 Ni (2 at 2.54 and 2 at 2.55 Å) and 5 Y (2 at 2.88, 1 at 3.06 and 2 at 3.20 Å) [icosahedron]"}, "lowest_mixture_of_other_formulas": [{"formula": "Y15Ni32", "space_group": "F-43m", "share_of_atoms": 0.645, "formation_energy_eV_per_atom": -0.371, "structure_is_from": "the Materials Project"}, {"formula": "Fe15Ni", "space_group": "Pm-3m", "share_of_atoms": 0.267, "formation_energy_eV_per_atom": -0.029, "structure_is_by_analogy": true}, {"formula": "YNi", "space_group": "Pnma", "share_of_atoms": 0.088, "formation_energy_eV_per_atom": -0.374, "structure_is_from": "the Materials Project"}], "energy_above_that_mixture_meV_per_atom": 20}, "notes_on_the_results": {"notes": ["The formation energy is relative to hcp Y (ferromagnetic in r²SCAN, unlike the real metal; the moments lower that metal by about 40 meV per Y atom), ferromagnetic bcc Fe and ferromagnetic fcc Ni."]}, "run_times": {"relaxation_and_ground_state": ["The learned potential PET-OMat, first guess at the structure, which DFT may not use (12 atoms): 14 s on 4 vCPUs (Intel Xeon).", "r²SCAN single point, 7 runs (12 atoms): from 10 s (64 k-points, spin-polarised) to 46 s (196 k-points, spin-polarised, light settings) on 4 vCPUs, summing to 3.1 min.", "r²SCAN single point, 9 runs (spin-polarised): from 11 s (24 atoms, 98 k-points, light settings) to 1.9 min (24 atoms, 338 k-points) on 16 vCPUs, summing to 4.8 min.", "r²SCAN relaxation, 3 runs (spin-polarised, 5 steps): from 15 s (12 atoms, 256 k-points) to 65 s (24 atoms, 120 k-points) on 16 vCPUs, summing to 2.3 min.", "r²SCAN single point with band energies (12 atoms, 500 k-points, bands at 150 k-points, spin-polarised): 17 s on 16 vCPUs (AMD EPYC).", "Together these used 2.2 vCPU-hours."]}}